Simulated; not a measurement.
{"formula": "MgScGaS4", "space_group": "Imma", "property": "elastic stiffness", "method": {"name": "r²SCAN, from the stresses under strains of about 1% with the atoms relaxed, at 0 K", "program": "dft", "known_error": "In our tests of r²SCAN on semiconductors and insulators without moments, the bulk modulus was typically 6% from the measured one (167 crystals), and the shear modulus 4%, mostly too high (57)."}, "notes": ["The constants are the independent ones, in Voigt's notation, with x along a and y in the plane of a and b.", "The first three moduli are a polycrystal's, as Hill's means of Reuss's and Voigt's bounds, and they give the sound speeds and the Debye temperature. The hydrostatic bulk modulus is a single crystal's, in the limit of zero pressure. The minimum conductivity is Cahill's estimate of what vibrations alone would carry in the same solid fully disordered, at high temperature, and isn't the crystal's.", "An elastically stable crystal can still have unstable vibrations."], "caution": "The crystal's structure or ground state is in some doubt; see the notes after the results.", "values": {"bulk_modulus_GPa": 82.7, "shear_modulus_GPa": 40.6, "young_modulus_GPa": 105, "poisson_ratio": 0.29, "elastically_stable": true, "elastic_constants_GPa": {"C11": 141, "C12": 43.4, "C13": 64.6, "C22": 146, "C23": 59.8, "C33": 122, "C44": 48.5, "C55": 49.0, "C66": 30.9}, "density_g_per_cm3": 3.15, "hydrostatic_bulk_modulus_GPa": 82.7, "bulk_modulus_bounds_GPa": [82.7, 82.7], "shear_modulus_bounds_GPa": [39.5, 41.7], "universal_anisotropy_index": 0.28, "bulk_over_shear_modulus": 2.03, "young_moduli_along_x_y_z_GPa": [106, 115, 80.1], "linear_compressibilities_along_x_y_z_per_TPa": [3.95, 3.98, 4.16], "longitudinal_sound_speed_km_per_s": 6.59, "transverse_sound_speed_km_per_s": 3.59, "mean_sound_speed_km_per_s": 4.01, "debye_temperature_K": 438, "minimum_lattice_thermal_conductivity_W_per_m_K": 1.0}, "structure": {"cell": {"a": 7.339, "b": 7.366, "c": 10.43}, "sites": [["Mg", "4c", 0.25, 0.25, 0.25], ["Sc", "4a", 0, 0, 0], ["Ga", "4e", 0, 0.25, 0.6327], ["S", "8h", 0, 0.008, 0.2456], ["S", "8i", 0.2459, 0.25, 0.0011]], "relaxed_in": "r²SCAN", "starting_structure": "a calculated one from the Alexandria database"}, "ground_state": {"method": "r²SCAN", "program": "dft", "energy_above_hull_meV_per_atom": 37, "magnetic_order": "none"}, "notes_on_the_results": {"notes": ["The remaining notes are on the crystal's structure and ground state.", "The crystal lies 37 meV per atom above another structure of this formula, one from OQMD in space group Pnma.", "At its size, the gap in r²SCAN is typically 20 to 40% too narrow, by our tests, and can be under half the real one."]}, "run_times": {"this_property": ["r²SCAN relaxation in a fixed cell for the elastic constants, 7 runs (14 atoms, 192 k-points): from 7 s (1 step) to 77 s (4 steps) on 16 vCPUs, summing to 4.2 min."]}}